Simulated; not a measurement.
{"material": "amorphous Si₀.₆La₀.₄O₁.₈ on monolayer MoS₂", "family": "amorphous insulators on monolayer channels", "design": {"channel": "MoS2", "host": "Si", "guest": "La", "share": 0.4, "nitrogen": 0}, "what": "one periodic stack of amorphous Si₀.₆La₀.₄O₁.₈ and monolayer MoS₂, with two interfaces", "formula": "La16Mo12H8O76S24Si24", "method": "A stack is periodic, with one perfect trigonal prismatic sheet of 12 formula units between the two faces of a film of the insulator. The film was melted and quenched alone by the learned potential PET-MAD, with every mass set to 25 u, and four hydrogens on each face, which extra anions balance (two H₂O in an oxide). Restraints kept it within 21 Å, the anions apart, and each hydrogen on an anion near its face. That potential, with D3's dispersion, laid the sheet on the film and set the stack's height. Then r²SCAN+rVV10 relaxed its atoms for up to about eight steps at Γ, and r²SCAN at one other k-point lined up the sheet and the film's middle by the potentials at their atoms. The insulator's edges are medians over 6 cells of the glass alone, which PET-MAD quenched and r²SCAN relaxed. They are from PBE0 with 1/ε∞ of exact exchange, in one snapshot of PET-MAD's zero-point and 300 K vibrations. The sheet is cut from the 2H crystal, as r²SCAN+rVV10 relaxes that. Its edges are the free sheet's in HSE06, each moved as spin–orbit coupling moves r²SCAN's. The code is our DFT code, but for the crystal, the spin–orbit shifts and the glass's ε∞, which are VASP's.", "check_against_measurements": {"summary": "This method failed its check, against 20 barriers for holes by photoemission on MoS₂ and WS₂ of one or more layers. A change of insulator was 1.31 eV off (root mean square), where 0.5 was allowed and predicting no change gives 1.28. The values were 1.0 eV off, and the worst, one each of TiO₂ and ZnO, 2.5 eV. Three changes of channel on silica were 0.95 eV off, against 0.57. Six conduction edges by internal photoemission were from 0.4 eV too low to 1.4 eV too high. These figures are from before hydrogen was tethered to the anions in the melt. The channel's gap, which the barrier for electrons subtracts, is unchecked, as are the density, the permittivity and the bonds.", "properties": {}}, "caveats": ["The barriers rest on the dipoles of the film's faces, which the potential and the assumed amount of hydrogen set, and the standard errors leave that out. The potential feels no long-range field, and nothing keeps a film unpolarised. So a stack's barriers are for the film's middle, between faces whose own can differ by 2 eV. An insulator that is grown on a sheet may meet it quite differently, and its screening of the sheet's gap isn't included.", "A stack has a gap if r²SCAN gives it over 0.3 eV at its one k-point. The others are averaged in, and the mean is unsound if they are the majority.", "By our own rule, a cell is partly crystallised if its cations' strongest Bragg peak is over half a perfect crystal's. Glassy ones have 0.15 to 0.4 of it, and some lie between.", "The hybrid's gaps of these glasses can miss those of real films by about 2 eV either way. Silica's is 9.9 eV against a measured 8.9 (Afanas'ev and Stesmans, 2000).", "The quick quench leaves defects in some films, such as molecules of water, or silicon with under four anions."], "against_photoemission": "This very pair wasn't compared. In the check's SiO₂ on monolayer MoS₂, the insulator's conduction edge over the channel's valence edge is 1.41 eV above one group's measured value. In the check's SiO₂ on multilayer MoS₂, the insulator's conduction edge over the channel's valence edge is 0.97 eV above one group's measured value. This design may miss by another amount.", "this_stack": {"electron_barrier_ev": 4.086, "hole_barrier_ev": 1.179, "r2scan_gap_at_one_k_point_ev": 1.689}, "mean_of_all_stacks": {"electron_barrier_ev": 3.335, "hole_barrier_ev": 1.93, "percent_with_a_gap": 100.0}, "partly_crystallised": false, "strongest_bragg_peak_of_the_cations": 0.221, "closest_pair_across_without_hydrogen": {"atoms": "S–O", "angstrom": 3.11}, "hydrogens_on_no_anion": 0, "oxygens_with_two_or_more_hydrogens": 1, "silicons_with_under_four_anions": 0, "quench_ps": 14.7, "structure_from_learned_potential": {"lattice_angstrom": [[11.0, 0.0, 0.0], [-5.5, 9.526, 0.0], [0.0, 0.0, 26.609]], "sites_fractional": [["Mo", 0.1631, 0.6652, 0.0638], ["S", 0.8306, 0.3324, 0.0055], ["S", 0.8319, 0.3343, 0.1225], ["Mo", 0.3303, 0.0001, 0.0645], ["S", 0.9978, 0.667, 0.0053], ["S", 0.9974, 0.6661, 0.1223], ["Mo", 0.1648, 0.1667, 0.0642], ["S", 0.8328, 0.8348, 0.0053], ["S", 0.8298, 0.8307, 0.1225], ["Mo", 0.3284, 0.4981, 0.063], ["S", 0.9978, 0.1661, 0.0062], ["S", 0.999, 0.1677, 0.1231], ["Mo", 0.4964, 0.8331, 0.0642], ["S", 0.1624, 0.4991, 0.005], ["S", 0.1644, 0.5005, 0.1221], ["Mo", 0.4962, 0.3324, 0.0631], ["S", 0.1644, 0.9999, 0.006], ["S", 0.1637, 0.0001, 0.123], ["Mo", 0.6648, 0.6668, 0.0627], ["S", 0.3293, 0.3318, 0.0049], ["S", 0.3311, 0.3342, 0.1219], ["Mo", 0.8328, 0.9991, 0.0651], ["S", 0.4967, 0.6671, 0.0047], ["S", 0.4958, 0.6649, 0.1203], ["Mo", 0.6645, 0.1678, 0.0646], ["S", 0.3296, 0.8338, 0.006], ["S", 0.3296, 0.8326, 0.1224], ["Mo", 0.831, 0.4995, 0.0635], ["S", 0.4971, 0.1646, 0.0056], ["S", 0.4971, 0.1675, 0.1225], ["Mo", 0.9976, 0.8329, 0.0641], ["S", 0.664, 0.4991, 0.0047], ["S", 0.6627, 0.5, 0.121], ["Mo", 0.9979, 0.3337, 0.0641], ["S", 0.667, 0.0011, 0.0081], ["S", 0.6641, 0.9996, 0.123], ["O", 0.5801, 0.2264, 0.7759], ["Si", 0.4764, 0.0763, 0.6136], ["O", 0.1988, 0.2521, 0.7388], ["O", 0.1088, 0.3375, 0.5169], ["O", 0.1661, 0.9736, 0.2815], ["La", 0.4471, 0.5634, 0.3112], ["Si", 0.1844, 0.9089, 0.3328], ["La", 0.0387, 0.34, 0.4289], ["O", 0.3068, 0.734, 0.4107], ["Si", 0.7191, 0.8286, 0.8227], ["O", 0.9481, 0.8696, 0.432], ["La", 0.2292, 0.1732, 0.6581], ["O", 0.7198, 0.396, 0.2286], ["O", 0.9699, 0.2438, 0.3009], ["O", 0.8551, 0.8268, 0.6152], ["Si", 0.447, 0.0839, 0.7986], ["O", 0.4759, 0.9806, 0.5691], ["O", 0.6508, 0.7988, 0.877], ["La", 0.4213, 0.6079, 0.6112], ["O", 0.3813, 0.7709, 0.5054], ["O", 0.6145, 0.4939, 0.8431], ["O", 0.8657, 0.2447, 0.5907], ["O", 0.5795, 0.4699, 0.2926], ["Si", 0.6556, 0.0815, 0.4401], ["O", 0.0118, 0.2373, 0.7991], ["O", 0.2102, 0.7525, 0.7002], ["O", 0.1114, 0.4433, 0.7314], ["O", 0.5902, 0.7224, 0.7826], ["O", 0.2036, 0.8523, 0.4706], ["O", 0.1196, 0.5862, 0.4803], ["O", 0.8067, 0.136, 0.4146], ["O", 0.1928, 0.419, 0.3604], ["Si", 0.1859, 0.2833, 0.5544], ["La", 0.7729, 0.1987, 0.8156], ["O", 0.0637, 0.7708, 0.625], ["O", 0.3867, 0.9526, 0.7554], ["O", 0.5844, 0.7148, 0.2328], ["Si", 0.6307, 0.6845, 0.7275], ["Si", 0.115, 0.3937, 0.3056], ["La", 0.0012, 0.4588, 0.5576], ["O", 0.7001, 0.4844, 0.4418], ["Si", 0.1502, 0.3482, 0.7696], ["O", 0.9618, 0.7693, 0.534], ["O", 0.3361, 0.3068, 0.5277], ["O", 0.7796, 0.985, 0.8], ["O", 0.8646, 0.2482, 0.6898], ["O", 0.2865, 0.4602, 0.7999], ["Si", 0.475, 0.3307, 0.5582], ["O", 0.976, 0.5013, 0.3873], ["O", 0.6763, 0.5651, 0.7345], ["O", 0.9634, 0.0244, 0.3461], ["O", 0.8522, 0.8023, 0.8152], ["O", 0.987, 0.0475, 0.6806], ["O", 0.7692, 0.8256, 0.7068], ["O", 0.3264, 0.1208, 0.8115], ["Si", 0.7458, 0.7789, 0.258], ["O", 0.6334, 0.9959, 0.4924], ["La", 0.5222, 0.8941, 0.9057], ["La", 0.0081, 0.0192, 0.77], ["O", 0.1692, 0.9741, 0.7181], ["O", 0.0872, 0.5269, 0.296], ["O", 0.4719, 0.7822, 0.3313], ["O", 0.8206, 0.5638, 0.6003], ["Si", 0.2531, 0.738, 0.4678], ["Si", 0.5228, 0.8878, 0.5334], ["O", 0.3612, 0.9933, 0.6568], ["O", 0.4258, 0.1853, 0.5935], ["La", 0.4421, 0.3548, 0.7806], ["O", 0.6151, 0.2026, 0.4468], ["Si", 0.9961, 0.5703, 0.3325], ["Si", 0.7302, 0.5135, 0.2698], ["Si", 0.9586, 0.4093, 0.7104], ["O", 0.7463, 0.1192, 0.8991], ["Si", 0.0342, 0.009, 0.3967], ["La", 0.0756, 0.1105, 0.264], ["O", 0.8472, 0.3982, 0.4904], ["O", 0.5932, 0.3312, 0.524], ["O", 0.338, 0.7326, 0.8657], ["O", 0.5169, 0.0304, 0.8399], ["Si", 0.9174, 0.7294, 0.5919], ["Si", 0.1251, 0.6761, 0.6486], ["O", 0.8414, 0.5177, 0.3101], ["O", 0.6312, 0.1635, 0.6403], ["O", 0.8489, 0.9425, 0.2449], ["O", 0.7153, 0.1648, 0.2748], ["Si", 0.6879, 0.3562, 0.4737], ["O", 0.9909, 0.5195, 0.664], ["Si", 0.8428, 0.926, 0.6576], ["O", 0.4483, 0.3029, 0.6941], ["O", 0.1737, 0.0001, 0.3792], ["La", 0.6637, 0.4199, 0.6652], ["O", 0.067, 0.741, 0.3415], ["Si", 0.2781, 0.9226, 0.7095], ["O", 0.2278, 0.3701, 0.6069], ["Si", 0.7837, 0.1609, 0.6387], ["O", 0.5492, 0.9719, 0.3976], ["O", 0.3369, 0.9216, 0.3388], ["O", 0.8629, 0.4282, 0.7507], ["O", 0.0878, 0.1379, 0.4365], ["O", 0.8475, 0.4122, 0.8619], ["O", 0.2143, 0.6417, 0.6098], ["O", 0.571, 0.8008, 0.5671], ["La", 0.1221, 0.9934, 0.4992], ["Si", 0.4083, 0.8472, 0.3693], ["La", 0.318, 0.6908, 0.7892], ["O", 0.7499, 0.9996, 0.6422], ["O", 0.4959, 0.6346, 0.6925], ["O", 0.1114, 0.1186, 0.5698], ["La", 0.7417, 0.9982, 0.332], ["O", 0.5251, 0.4558, 0.598], ["La", 0.9312, 0.6468, 0.4447], ["O", 0.2267, 0.388, 0.2667], ["O", 0.7002, 0.7678, 0.3161], ["O", 0.1029, 0.6998, 0.8085], ["La", 0.8478, 0.5828, 0.8096], ["O", 0.7991, 0.6695, 0.2425], ["H", 0.6787, 0.2192, 0.2586], ["H", 0.5679, 0.7005, 0.197], ["H", 0.8179, 0.2288, 0.2766], ["H", 0.6726, 0.3929, 0.1979], ["H", 0.8212, 0.3904, 0.8966], ["H", 0.1407, 0.7292, 0.8421], ["H", 0.8269, 0.1322, 0.9176], ["H", 0.5978, 0.5554, 0.8644]]}, "structure_after_r2scan": {"lattice_angstrom": [[11.0, 0.0, 0.0], [-5.5, 9.526, 0.0], [0.0, 0.0, 26.609]], "sites_fractional": [["Mo", 0.1643, 0.6692, 0.0664], ["S", 0.8314, 0.3365, 0.0078], ["S", 0.8326, 0.3373, 0.1255], ["Mo", 0.3316, 0.0037, 0.0669], ["S", 0.9979, 0.6697, 0.0078], ["S", 0.998, 0.6691, 0.1255], ["Mo", 0.1653, 0.17, 0.0665], ["S", 0.8331, 0.8375, 0.0075], ["S", 0.8306, 0.8346, 0.1252], ["Mo", 0.3302, 0.5023, 0.0657], ["S", 0.998, 0.1693, 0.0081], ["S", 0.999, 0.17, 0.1257], ["Mo", 0.4981, 0.8371, 0.0668], ["S", 0.1634, 0.5025, 0.0073], ["S", 0.165, 0.5029, 0.1251], ["Mo", 0.4984, 0.3371, 0.0658], ["S", 0.1649, 0.0029, 0.0081], ["S", 0.1645, 0.0034, 0.1256], ["Mo", 0.6655, 0.6703, 0.0655], ["S", 0.331, 0.3358, 0.0072], ["S", 0.3323, 0.3374, 0.1248], ["Mo", 0.8324, 0.0024, 0.0671], ["S", 0.4977, 0.6707, 0.0071], ["S", 0.4973, 0.6686, 0.1236], ["Mo", 0.6658, 0.1709, 0.067], ["S", 0.3311, 0.8373, 0.0081], ["S", 0.331, 0.8361, 0.1254], ["Mo", 0.8316, 0.503, 0.0665], ["S", 0.4988, 0.1693, 0.0078], ["S", 0.4984, 0.1711, 0.1252], ["Mo", 0.998, 0.836, 0.0667], ["S", 0.6657, 0.5033, 0.0071], ["S", 0.6647, 0.5044, 0.1244], ["Mo", 0.998, 0.3365, 0.0665], ["S", 0.6669, 0.0043, 0.0093], ["S", 0.6652, 0.0031, 0.1258], ["O", 0.5774, 0.2405, 0.7703], ["Si", 0.4803, 0.0816, 0.6103], ["O", 0.1883, 0.2648, 0.7405], ["O", 0.113, 0.3254, 0.5082], ["O", 0.1617, 0.9555, 0.2748], ["La", 0.4585, 0.5495, 0.3203], ["Si", 0.1823, 0.889, 0.3254], ["La", 0.0389, 0.3238, 0.4244], ["O", 0.2994, 0.7516, 0.41], ["Si", 0.7208, 0.8405, 0.8219], ["O", 0.9431, 0.8494, 0.4281], ["La", 0.2196, 0.184, 0.6584], ["O", 0.6876, 0.3663, 0.2234], ["O", 0.9855, 0.2446, 0.304], ["O", 0.88, 0.8578, 0.6135], ["Si", 0.4459, 0.0979, 0.7941], ["O", 0.4842, 0.993, 0.5639], ["O", 0.6575, 0.8204, 0.8773], ["La", 0.4296, 0.6146, 0.6133], ["O", 0.3809, 0.7732, 0.5041], ["O", 0.614, 0.4994, 0.8455], ["O", 0.872, 0.2508, 0.5888], ["O", 0.5876, 0.4526, 0.2967], ["Si", 0.6529, 0.0784, 0.4391], ["O", 0.0112, 0.2426, 0.8064], ["O", 0.2117, 0.7597, 0.6977], ["O", 0.0951, 0.4516, 0.7386], ["O", 0.5876, 0.7359, 0.7839], ["O", 0.1849, 0.8427, 0.4778], ["O", 0.1252, 0.5816, 0.4759], ["O", 0.8031, 0.1281, 0.4128], ["O", 0.2117, 0.4227, 0.3606], ["Si", 0.202, 0.292, 0.5482], ["La", 0.7707, 0.2031, 0.8099], ["O", 0.0661, 0.7715, 0.6209], ["O", 0.3883, 0.9639, 0.7524], ["O", 0.5797, 0.6972, 0.239], ["Si", 0.6109, 0.6845, 0.7283], ["Si", 0.1342, 0.3913, 0.3054], ["La", 0.0304, 0.4577, 0.5551], ["O", 0.7042, 0.4744, 0.4406], ["Si", 0.1405, 0.3567, 0.7742], ["O", 0.9224, 0.7289, 0.5376], ["O", 0.3566, 0.3271, 0.5254], ["O", 0.7849, 0.9953, 0.7975], ["O", 0.8665, 0.2573, 0.6885], ["O", 0.279, 0.471, 0.8032], ["Si", 0.4854, 0.3414, 0.5601], ["O", 0.9753, 0.4833, 0.38], ["O", 0.6508, 0.5621, 0.7379], ["O", 0.9661, 0.0126, 0.3461], ["O", 0.851, 0.8089, 0.815], ["O", 0.9772, 0.0466, 0.6886], ["O", 0.7431, 0.8109, 0.6992], ["O", 0.321, 0.1283, 0.8086], ["Si", 0.7452, 0.7599, 0.2605], ["O", 0.6341, 0.9828, 0.4881], ["La", 0.5206, 0.9102, 0.9016], ["La", 0.0235, 0.0305, 0.7748], ["O", 0.1731, 0.9849, 0.7141], ["O", 0.1102, 0.5247, 0.2923], ["O", 0.486, 0.7755, 0.3394], ["O", 0.8008, 0.5821, 0.6243], ["Si", 0.2501, 0.7422, 0.4686], ["Si", 0.5234, 0.8888, 0.5319], ["O", 0.3652, 0.994, 0.6529], ["O", 0.4318, 0.1941, 0.5937], ["La", 0.4316, 0.3686, 0.7822], ["O", 0.6165, 0.1983, 0.4537], ["Si", 0.0023, 0.5542, 0.3253], ["Si", 0.7272, 0.491, 0.2664], ["Si", 0.9578, 0.4219, 0.7057], ["O", 0.7495, 0.1329, 0.8964], ["Si", 0.0403, 0.9904, 0.3951], ["La", 0.0749, 0.0988, 0.2657], ["O", 0.8576, 0.3996, 0.4908], ["O", 0.6137, 0.3514, 0.529], ["O", 0.3419, 0.755, 0.8608], ["O", 0.5199, 0.0514, 0.8368], ["Si", 0.9062, 0.7262, 0.5981], ["Si", 0.1375, 0.6857, 0.6439], ["O", 0.854, 0.4891, 0.2958], ["O", 0.6336, 0.1662, 0.6384], ["O", 0.8447, 0.9233, 0.2464], ["O", 0.73, 0.1528, 0.2764], ["Si", 0.696, 0.3558, 0.4774], ["O", 0.0149, 0.5212, 0.6561], ["Si", 0.8411, 0.9315, 0.6589], ["O", 0.4256, 0.3044, 0.6973], ["O", 0.1729, 0.9766, 0.3732], ["La", 0.6491, 0.4022, 0.6738], ["O", 0.0614, 0.7225, 0.334], ["Si", 0.2805, 0.9311, 0.7056], ["O", 0.2215, 0.3887, 0.5975], ["Si", 0.7875, 0.1688, 0.6367], ["O", 0.5443, 0.985, 0.3938], ["O", 0.3356, 0.9004, 0.3278], ["O", 0.8521, 0.4503, 0.738], ["O", 0.091, 0.1173, 0.4353], ["O", 0.8542, 0.419, 0.8548], ["O", 0.2358, 0.6648, 0.6051], ["O", 0.572, 0.8059, 0.5676], ["La", 0.0699, 0.9572, 0.5064], ["Si", 0.4099, 0.8477, 0.3679], ["La", 0.3116, 0.6975, 0.7836], ["O", 0.7543, 0.0087, 0.6412], ["O", 0.4634, 0.6333, 0.7004], ["O", 0.1326, 0.1318, 0.5683], ["La", 0.7392, 0.9786, 0.3354], ["O", 0.5194, 0.4574, 0.6022], ["La", 0.9349, 0.6291, 0.4394], ["O", 0.2438, 0.3764, 0.2684], ["O", 0.7093, 0.7484, 0.3195], ["O", 0.097, 0.7135, 0.8044], ["La", 0.84, 0.5879, 0.8059], ["O", 0.7922, 0.6487, 0.2404], ["H", 0.6873, 0.2039, 0.2624], ["H", 0.5572, 0.6739, 0.204], ["H", 0.8317, 0.2214, 0.2811], ["H", 0.5929, 0.3264, 0.2112], ["H", 0.8381, 0.39, 0.8895], ["H", 0.1365, 0.7439, 0.8377], ["H", 0.8318, 0.1299, 0.907], ["H", 0.5992, 0.5603, 0.8677]]}, "definitions": "The barrier for holes is the channel's valence edge less the insulator's, and that for electrons is the insulator's conduction edge less the channel's. By our own rule, the glass's valence edge passes over one filled level for every 20 anions, which in oxides usually puts it 0.2 to 0.7 eV under the highest, and with nitrogen can put it further. Its conduction edge passes over up to as many empty levels that are spread over fewer than ten atoms.", "run_times": ["r²SCAN and HSE06 on the channel in our DFT code, 2 runs (3 to 12 atoms): 8 to 30 s each on 16 vCPUs (AMD EPYC, Intel Xeon).", "melt, quench and vibrations of the glass with PET-MAD, 6 runs (112 atoms): 1,949 to 2,708 s each on 4 vCPUs (AMD EPYC).", "r²SCAN relaxation of the glass in our DFT code, 6 runs (112 atoms): 209 to 543 s each on 16 vCPUs (AMD EPYC).", "levels of the glass in our DFT code, once with HSE06 and twice with dielectric-dependent PBE0, 6 runs (112 atoms): 307 to 638 s each on 16 vCPUs (AMD EPYC).", "melt and quench of the film with PET-MAD, 16 runs (124 atoms): 899 to 2,274 s each on 4 vCPUs (AMD EPYC, Intel Xeon).", "relaxation of the sheet on the film with PET-MAD and D3, 16 runs (160 atoms): 466 to 1,308 s each on 4 vCPUs (AMD EPYC).", "r²SCAN+rVV10 relaxation of the stack in our DFT code, 16 runs (160 atoms): 60 to 204 s each on 16 vCPUs (AMD EPYC, Intel Xeon)."]}